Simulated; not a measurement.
{"formula": "AgCdRhCl6", "space_group": "P-31c", "property": "orbital make-up of the electronic states", "method": {"name": "r²SCAN, with Löwdin's projections of the states", "program": "our DFT code", "known_error": "In our tests on 61 crystals, our DFT code and VASP agreed within 0.05 eV on a centre and 1 point on a share nine times in ten, but another choice of orbitals often changes a share by 10 to 60% of itself, and typically moves a centre by 0.1 eV, or by 0.3 for an early metal's d and 0.7 for a metal's p."}, "notes": ["Our DFT code projects the states on free atoms' orbitals, made orthogonal by Löwdin's method, and our own script averages over energy, so counts and shares are approximate.", "A shell's centre is the mean energy of the middle 80% of its filled states, over all its element's atoms, and its marks are the means around their 10% and 90% points. Its count includes its share of the bonds, so a formally empty shell has one too.", "In our tests against measurement (in arXiv:1505.05245 and arXiv:2007.11150), r²SCAN put the d states of Zn and Cd 1.6 to 3.2 eV too high.", "Energies are from the valence-band top, and states are counted down to −12 eV, or −17 for Cd 4d and Cl 3p. A shell may have gaps between its marks, so its centre is a mean and needn't be a level. Weight in a distant band can pull a mark far out, and the centre too.", "The shares of the highest filled and the lowest empty state are means over any states that are degenerate with them. Those within 0.3 eV can differ, since a flatter band nearby can outweigh that state.", "The rest of the states lies in shells that aren't named, such as most elements' outer s, or in no orbital, as between the atoms. Most metals' empty p shells aren't projected on, so their neighbours' counts and shares take in part of that weight.", "The remaining notes are on the crystal's structure and ground state.", "r²SCAN puts Cu's and Ag's filled d levels too high, so such a compound's gap is typically 1 to 2 eV too narrow, and can close."], "values": {"filled_shells": {"Ag 4d": {"electrons_per_atom": 9.9, "centre_eV": -1.92, "lower_mark_eV": -3.4, "upper_mark_eV": -0.7}, "Cd 4d": {"electrons_per_atom": 10.0, "centre_eV": -7.51, "lower_mark_eV": -7.6, "upper_mark_eV": -6.9}, "Rh 4d": {"electrons_per_atom": 7.6, "centre_eV": -2.15, "lower_mark_eV": -4.7, "upper_mark_eV": -0.2}, "Cl 3p": {"electrons_per_atom": 5.5, "centre_eV": -2.82, "lower_mark_eV": -4.8, "upper_mark_eV": -0.8}}, "shares_within_0.3_eV_of_the_valence_band_top_percent": {"Rh 4d": 42, "Cl 3p": 42, "Ag 4d": 14, "the rest": 1}, "shares_within_0.3_eV_of_the_conduction_band_bottom_percent": {"Rh 4d": 51, "Cl 3p": 38, "Ag 4d": 1, "the rest": 10}, "shares_of_the_highest_filled_state_percent": {"Cl 3p": 44, "Rh 4d": 30, "Ag 4d": 24, "Cd 4d": 1, "the rest": 1}, "shares_of_the_lowest_empty_state_percent": {"Rh 4d": 51, "Cl 3p": 34, "the rest": 15}}, "structure": {"cell": {"a": 6.427, "c": 11.629}, "sites": [["Ag", "2b", 0, 0, 0], ["Cd", "2c", "1/3", "2/3", 0.25], ["Rh", "2d", "2/3", "1/3", 0.25], ["Cl", "12i", 0.0326, 0.3704, 0.6321]], "relaxed_in": "r²SCAN", "starting_structure": "a calculated one from the Alexandria database"}, "ground_state": {"method": "r²SCAN", "program": "our DFT code", "energy_above_hull_meV_per_atom": 13, "magnetic_order": "none"}, "run_times": {"this_property": ["Our DFT code, r²SCAN single point with density of states (18 atoms, 75 k-points, 500-point k-mesh for the density of states): 26 s on 16 vCPUs (Intel Xeon)."]}}